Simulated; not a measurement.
{"formula": "GaAl7O12", "space_group": "R-3", "property": "point defect", "of": {"defect": "interstitial H"}, "method": {"name": "DD-RSH-CAM supercell at one k-point, with the atoms relaxed from where r²SCAN left them after a search in PBEsol, and corrected for its size, with r²SCAN's changes of energy in a larger supercell of 160 atoms", "program": "VASP 6.6.1, with our DFT code for the band gap and the permittivities, and pydefect 0.10.1 for the correction", "known_error": "Hydrogen's levels were 0.13 eV from measured ones on average in eight semiconductors, though in wide gaps it came out deep where a shallow state is also seen; those tests had no larger supercell and no relaxation in the hybrid."}, "notes": ["Charges from +1 to −3 were calculated, in a supercell of 80 atoms whose images lie 9.6 Å apart. There, at one mean-value k-point, away from Γ, VASP relaxed 40 defect structures with PBEsol, and then, with r²SCAN, the best at each charge that the defect held. A relaxation stops, often at its first step in the second functional, once it is predicted to gain under 4 meV more in the first or 8 meV in the second, and that gain is counted. One that runs out of steps may have up to 50 meV left. The size correction (after Kumagai and Oba) uses a static permittivity of 9.6 to 12.0 by axis.", "The study in r²SCAN has these doubts. A charge more negative than −1 would be unusual for this defect, and isn't counted. Its last electrons may be trapped on the host's atoms beside it. Whether a charge more negative than −1 is stable isn't known, since that turns on an energy that this method can't give. The hybrid started only from its structures, so a level beside a charge of −3 isn't settled here either.", "Only its likeliest places were calculated, so a lower one may have been missed. Only the nearest neighbours are listed, so longer bonds may be left out.", "In our tests on nine oxides of Zn, Cd or main-group metals, DD-RSH-CAM's gap was always wider than the measured one, by 0.7 eV on average. So this gap may be too wide, and levels may lie nearer one edge or both than is given.", "The remaining notes are on the crystal's structure and ground state.", "The gap in r²SCAN is typically 20 to 30% too narrow, by our tests."], "caution": "Some of these results are doubtful; see the notes after them.", "values": {"host_band_gap_eV": 9.38, "stable_charges": [1, -1], "further_charges_may_be_stable": true, "transition_levels": [{"charges": "+1/-1", "above_valence_band_eV": 6.6, "below_conduction_band_eV": 2.78}]}, "structure": {"cell": {"a": 9.575, "c": 13.056}, "sites": [["Ga", "6c", 0, 0, 0.1435], ["Al", "6c", 0, 0, 0.3511], ["Al", "18f", 0.0017, 0.5011, 0.1475], ["Al", "18f", 0.0024, 0.5004, 0.3514], ["O", "18f", 0.0005, 0.347, 0.7513], ["O", "18f", 0.0025, 0.1565, 0.2523], ["O", "18f", 0.0138, 0.179, 0.5833], ["O", "18f", 0.0139, 0.8276, 0.0815]], "relaxed_in": "r²SCAN", "starting_structure": "an ordered model of a disordered alloy, made by putting other elements into a structure from the Materials Project or the Crystallography Open Database and relaxing it with the learned potential PET-OMat"}, "ground_state": {"method": "r²SCAN", "program": "our DFT code", "energy_above_hull_meV_per_atom": 8, "magnetic_order": "none"}, "notes_on_the_results": {"notes": ["VASP then relaxed the perfect cell and five of the defect's structures in DD-RSH-CAM, on the same lattice. The perfect cell's atoms moved by up to 0.01 Å, which gained 0.02 eV, and the defect's structures were given the same moves beforehand. The valence-band top is the perfect cell's highest level, moved by r²SCAN's step from its k-point to the true top. The gap of 9.38 eV is DD-RSH-CAM's by our DFT code on r²SCAN's structure, plus the 0.05 eV by which relaxing widened it at the cell's k-point. DD-RSH-CAM's share of exact exchange falls from 100% at short range to 32% at long range, which is the inverse of the crystal's electronic permittivity, and is half way between at 0.3 Å.", "With r²SCAN, VASP also relaxed the states that are stable or nearly so in a larger supercell, of 160 atoms whose images lie 11.9 Å apart, and corrected them likewise. That changed their energies by +0.01 eV at +1, 0.00 eV at 0, −0.01 eV at −1, 0.00 eV at −2 and −0.18 eV at −3. DD-RSH-CAM wasn't run in that cell, and its energies at those charges are given the same changes.", "As the Fermi level rises through the gap, the defect's charge seems to go from +1 to −1, then −3. (+1/−1) lies 6.60 eV above the valence-band top and 2.78 eV below the conduction-band bottom. It takes more than one electron at once (negative U), and there the charge 0 lies 0.96 eV higher. (−1/−3) isn't settled, and came out 8.64 eV above the valence-band top and 0.75 eV below the conduction-band bottom. It takes more than one electron at once (negative U), and there the charge −2 lies 0.65 eV higher.", "Counting from the valence-band top, the study from r²SCAN's energies, in HSE06's gap of 7.4 eV, has (+1/−1) at 5.12 eV; (−1/−3) at 7.33 eV. That puts (+1/−1) 2.28 eV and (−1/−3) 0.07 eV below HSE06's conduction-band bottom. Not all of that study's levels are settled.", "At a charge of +1, it has 1 O at 0.98 Å. At a charge of −1, it has 2 Ga at 1.65 Å. At a charge of −3, it has 2 Ga at 1.64 to 1.68 Å, and one Ga atom has moved 1.3 Å off its site.", "The defect's own relaxation in DD-RSH-CAM gained 0.02 eV at +1, 0.01 eV at 0, 0.01 eV at −1, 0.02 eV at −2 and 0.14 eV at −3.", "From H₂ gas at 1000 K and 1 bar, whatever else that would form, H⁺ costs −3.19 eV with the Fermi level at the valence-band top."]}, "run_times": {"this_property": ["Our DFT code, r²SCAN DFPT permittivity and Born charges with their ground state (40 atoms, 32 k-points, further k-points of its own for the field's response): 16 s on 16 vCPUs (AMD EPYC).", "Our DFT code, RPA@r²SCAN dielectric matrix at one q-point with its ground state (40 atoms, 4 k-points, 1,442 empty bands, 150 eV screening cutoff): 44 s on 16 vCPUs (AMD EPYC).", "Our DFT code, DD-RSH-CAM single point (40 atoms, 3×3×3 k-mesh): 61 s on 16 vCPUs (AMD EPYC).", "Our DFT code, DD-RSH-CAM's screened stand-in single point with band energies (40 atoms, 3×3×3 k-mesh, bands at 4 k-points): 2.1 min on 16 vCPUs (AMD EPYC).", "Our DFT code, r²SCAN single point (40 atoms, 32 k-points): 21 s on 4 vCPUs (AMD EPYC 7R32).", "Our DFT code, HSE06 single point with band energies (40 atoms, 3×3×3 k-mesh, bands at 4 k-points): 71 s on 16 vCPUs (AMD EPYC 9R45).", "Our DFT code, r²SCAN single point with band energies (40 atoms, 54 k-points, bands at 4 k-points): 31 s on 4 vCPUs (AMD EPYC 7R43).", "Our DFT code, r²SCAN DFPT Γ-point phonons, permittivity and Born charges with their ground state (40 atoms, 32 k-points, further k-points of its own for the field's response): 69 s on 16 vCPUs (AMD EPYC).", "pydefect, finite-size charge corrections, 50 runs: 2 to 3 s each on 4 vCPUs, summing to 1.9 min.", "Its runs, timed or not, include those on the perfect crystal, and the semilocal search for the defect's structures."]}}